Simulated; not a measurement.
{"formula": "C7H5BrO2", "space_group": "C2/c", "property": "spin–orbit splittings at the band edges", "method": {"name": "r²SCAN with spin–orbit coupling", "program": "dft", "known_error": "In our tests on 11 semiconductors with no atom heavier than tellurium, r²SCAN's split-off energies were typically 5% under the measured ones (in Carrier and Wei, arXiv:cond-mat/0403409), while its gaps are usually too narrow, and its spin splittings have had only one test against measurement (Sakano et al., arXiv:1205.3005)."}, "notes": ["The bands, and so the gap, were made self-consistent with spin–orbit coupling, with no atom moved.", "The crystal has an inversion, which with time reversal keeps every level twofold, so no band's spins are split.", "Coordinates of k are in the reciprocal axes of the conventional cell.", "The remaining notes are on the crystal's structure and ground state.", "In a crystal of molecules, the gap in r²SCAN+rVV10 was typically 35 to 45% narrower than by G₀W₀ in our tests."], "structure": {"cell": {"a": 14.667, "b": 3.89, "c": 22.559, "beta": 96.64}, "sites": [["C", "8f", 0.1035, 0.1035, 0.0561], ["C", "8f", 0.1453, 0.289, 0.8918], ["C", "8f", 0.1464, 0.1137, 0.8383], ["C", "8f", 0.1876, 0.1952, 0.0956], ["C", "8f", 0.1886, 0.3678, 0.1503], ["C", "8f", 0.2275, 0.3833, 0.9241], ["C", "8f", 0.2292, 0.0381, 0.817], ["H", "8f", 0.059, 0.1571, 0.4867], ["H", "8f", 0.0807, 0.3533, 0.9079], ["H", "8f", 0.0829, 0.0324, 0.8127], ["H", "8f", 0.2273, 0.4804, 0.4658], ["H", "8f", 0.23, 0.0971, 0.2752], ["O", "8f", 0.0276, 0.2312, 0.06], ["O", "8f", 0.1176, 0.1209, 0.5144], ["Br", "8f", 0.0806, 0.4806, 0.1853]], "relaxed_in": "r²SCAN+rVV10", "starting_structure": "a measured one from the Crystallography Open Database"}, "values": {"r²SCAN_gap_without_the_coupling_eV": 3.38, "r²SCAN_gap_with_the_coupling_eV": 3.37, "valence_top_at": "Γ", "conduction_bottom_at": "near k = (0.41, 0.03, −0.38)", "valence_spin_splitting_meV": 0, "valence_spin_splitting_coefficient_α_eV_Å": 0, "conduction_spin_splitting_meV": 0, "conduction_spin_splitting_coefficient_α_eV_Å": 0}, "ground_state": {"method": "r²SCAN+rVV10", "program": "dft", "energy_above_hull_meV_per_atom": 227, "magnetic_order": "none"}, "notes_on_the_results": {"notes": ["Without the coupling, neither edge is a threefold level that lies clear of the other bands, so no split-off energy is given."]}, "run_times": {"this_property": ["r²SCAN single point, 2 runs (60 atoms): 8 s (20 k-points) and 30 s (80 k-points) on 16 vCPUs (Intel Xeon).", "r²SCAN single point with band energies, 2 runs (60 atoms, 20 k-points): 17 s (bands at 27 k-points) and 18 s (bands at 54 k-points) on 16 vCPUs (Intel Xeon).", "r²SCAN+SOC single point with band energies (60 atoms, 20 k-points, with a search for the band edges over many further k-points): 39 s on 16 vCPUs (Intel Xeon).", "Together these used 30 vCPU-minutes."]}}